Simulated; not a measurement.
{"formula": "CuRhO2", "space_group": "R-3m", "property": "point defect", "of": {"defect": "Mg on Cu's site"}, "method": {"name": "DD-RSH-CAM supercell at one k-point, with the atoms held where r²SCAN left them after a search in PBEsol, and corrected for its size", "program": "VASP 6.6.1, with our DFT code for the band gap and the permittivities, and pydefect 0.10.1 for the correction", "known_error": "Seventeen donors' levels were 0.19 eV from measured ones on average, but the six deeper than 0.1 eV were 0.4 off and the worst 1.7."}, "notes": ["Charges from +1 to −1 were calculated, in a supercell of 72 atoms whose images lie 9.6 Å apart. There, at one mean-value k-point, away from Γ, VASP relaxed eight defect structures with PBEsol, and then, with r²SCAN, the best at each charge that the defect held. A relaxation stops, often at its first step in the second functional, once it is predicted to gain under 4 meV more in the first or 8 meV in the second, and that gain is counted. One that runs out of steps may have up to 50 meV left. The size correction (after Kumagai and Oba) uses a static permittivity of 9.2 to 12.3 by axis.", "The remaining notes are on the crystal's structure and ground state.", "r²SCAN puts Cu's and Ag's filled d levels too high, so such a compound's gap is typically 0.8 to 1.5 eV too narrow, and can close."], "caution": "Some of these results are doubtful; see the notes after them.", "structure": {"cell": {"a": 3.085, "c": 17.024}, "sites": [["Cu", "3a", 0, 0, 0], ["Rh", "3b", 0, 0, 0.5], ["O", "6c", 0, 0, 0.1072]], "relaxed_in": "r²SCAN", "starting_structure": "a measured one from the Crystallography Open Database"}, "values": {"stable_charges": null, "transition_levels": null}, "ground_state": {"method": "r²SCAN", "program": "our DFT code", "energy_above_hull_meV_per_atom": 0, "magnetic_order": "none"}, "notes_on_the_results": {"notes": ["VASP then ran DD-RSH-CAM on two of the defect's structures and on the perfect cell, with the atoms held. Those are the states that were stable in r²SCAN or might become so, and the hybrid hasn't tested any other charge. The valence-band top is the perfect cell's highest level, moved by r²SCAN's step from its k-point to the true top, and the gap of 2.6 eV is DD-RSH-CAM's by our DFT code. DD-RSH-CAM's share of exact exchange falls from 100% at short range to 10% at long range, which is the inverse of the crystal's electronic permittivity, and is half way between at 0.3 Å. Where a band edge is made of d levels whose shell isn't full, DD-RSH-CAM's gap can be far too wide: by 1 to 3 eV in the monoxides from MnO to NiO (Liu et al., 2020, J. Phys.: Condens. Matter 32, 015502). In our tests it is 0.7 eV too wide in TiO₂, whose shell is empty, and in LiCoO₂, whose cobalt has no moment, it is 6.5 eV where HSE06 gives 4.2. In our tests DD-RSH-CAM gives Cu₂O its measured gap, but makes those of CuCl, CuBr and CuI 0.5 to 0.8 eV too wide.", "Its levels in DD-RSH-CAM aren't settled, since at a charge of 0 a carrier has a wide orbital, which in so small a cell gains up to 0.2 eV too much by exchange with itself.", "Counting from the valence-band top, the study from r²SCAN's energies, in HSE06's gap of 2.3 eV, has (+1/0) shallow, about 0.062 eV from the conduction-band bottom by a hydrogen-like model.", "These further numbers aren't settled. By DD-RSH-CAM's own states, at +1 and 0, (+1/0) lies 0.49 eV below the conduction-band bottom. The energy of so spread an electron depends on the cell. At its one k-point, the perfect crystal's lowest empty level lies 0.26 eV above the conduction-band bottom, and the electron gains up to 0.20 eV by exchange with itself."]}, "run_times": {"this_property": ["Our DFT code, r²SCAN DFPT permittivity and Born charges with their ground state (4 atoms, 500 k-points, further k-points of its own for the field's response): 18 s on 4 vCPUs (AMD EPYC).", "Our DFT code, RPA@r²SCAN dielectric matrix at one q-point with its ground state (4 atoms, 16 k-points, 420 empty bands, 150 eV screening cutoff): 4 s on 4 vCPUs (AMD EPYC).", "Our DFT code, DD-RSH-CAM single point (4 atoms, 432 k-points): 26 s on 16 vCPUs (AMD EPYC).", "Our DFT code, DD-RSH-CAM's screened stand-in single point with band energies (4 atoms, 432 k-points, bands at 4 k-points): 42 s on 16 vCPUs (AMD EPYC).", "Our DFT code, r²SCAN single point (4 atoms, 256 k-points): 4 s on 4 vCPUs (AMD EPYC).", "Our DFT code, HSE06 single point with band energies (4 atoms, 432 k-points, bands at 4 k-points): 44 s on 16 vCPUs (AMD EPYC).", "Our DFT code, r²SCAN single point with band energies (4 atoms, 400 k-points, bands at 4 k-points): 6 s on 4 vCPUs (AMD EPYC).", "Our DFT code, r²SCAN DFPT Γ-point phonons, permittivity and Born charges with their ground state (4 atoms, 500 k-points, further k-points of its own for the field's response): 29 s on 4 vCPUs (Intel Xeon Platinum 8488C).", "pydefect, finite-size charge corrections, 7 runs: 2 s each on 4 vCPUs (AMD EPYC), summing to 14 s.", "Its runs, timed or not, include those on the perfect crystal, and the semilocal search for the defect's structures."]}}